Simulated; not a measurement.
{"formula": "Pd2Pt", "space_group": "I4/mmm", "property": "relaxed structure and formation energy", "method": {"name": "r²SCAN", "program": "dft", "known_error": "On alloys and other crystals with few anions or none in our tests, it missed measured formation enthalpies by 0.05 eV per atom and volumes by 1.5% on average. Its competing phases and elements may have used any of our builds. Put on one zero, their energies agreed within 0.13 meV per atom in nine of ten, but about one magnetic run in fifty ended in another state."}, "notes": ["A learned potential took the relaxation's first steps, and DFT finished it. No distortion of lower symmetry was looked for, except any that an order of spins or orbitals brings, so the crystal may be unstable against one.", "The values with spin–orbit coupling rest on a further run, with no atom moved and the spins started along c. All the others leave it out.", "The hull is built from a list of measured and predicted phases of these elements, in the same method. Most of those were relaxed by a learned potential and then loosely by DFT, which in a few left the potential's cell as it was.", "In our tests the cohesive energies of 22 transition metals missed by 0.4 eV per atom on average, and a compound carries its elements' errors in proportion.", "The states at the Fermi level are averaged over about 0.1 eV.", "The formation energy is relative to fcc Pd (ferromagnetic in r²SCAN, unlike the real metal; the moments lower that metal by about 10 meV per Pd atom) and fcc Pt.", "The magnetic orders were compared without spin–orbit coupling, which is strong on Pt, and can change which is lowest."], "caution": "Some of these results are doubtful; see the notes after them.", "values": {"formation_energy_eV_per_atom": -0.02, "energy_above_hull_meV_per_atom": 12, "cohesive_energy_eV_per_atom": 4.65, "band_gap_eV": 0.0, "states_at_fermi_level_per_eV_per_atom": 1.36, "unenhanced_sommerfeld_coefficient_mJ_per_K2_per_mol_of_atoms": 3.2, "density_g_per_cm3": 14.99, "volume_Å3_per_atom": 15.07, "magnetic_order": "ferromagnetic", "kind_of_order_is_decided_in_this_method": true, "net_moment_μB_per_formula_unit": 1.28, "formation_energy_with_spin_orbit_eV_per_atom": -0.024, "band_gap_with_spin_orbit_eV": 0.0, "states_at_fermi_level_with_spin_orbit_per_eV_per_atom": 1.58, "dimensions_of_bonding": 3, "is_polar": false, "nearest_neighbours_Å": {"Pd–Pd": 2.76, "Pt–Pt": 2.76}, "neighbours": {"Pd": "8 Pd (4 at 2.76 and 4 at 2.78 Å) and 4 Pt at 2.78 Å [cuboctahedron]", "Pt": "4 Pt at 2.76 Å and 8 Pd at 2.78 Å [cuboctahedron]"}, "lowest_mixture_of_other_formulas": [{"formula": "Pd5Pt3", "space_group": "R-3m", "share_of_atoms": 0.667, "formation_energy_eV_per_atom": -0.035, "structure_is_from": "Alexandria"}, {"formula": "Pd3Pt", "space_group": "Cmmm", "share_of_atoms": 0.333, "formation_energy_eV_per_atom": -0.026, "structure_is_by_analogy": true}], "energy_above_that_mixture_meV_per_atom": 12}, "structure": {"cell": {"a": 2.763, "c": 11.838}, "sites": [["Pd", "4e", 0, 0, 0.3333], ["Pt", "2a", 0, 0, 0]], "relaxed_in": "r²SCAN", "before_relaxation": {"source": "a calculated one from the Alexandria database", "space_group": "I4/mmm", "cell": {"a": 2.798, "c": 11.826}, "sites": [["Pd", "4e", 0, 0, 0.3333], ["Pt", "2a", 0, 0, 0]]}}, "notes_on_the_results": {"notes": ["Another structure of this formula, one from Alexandria in space group P-3m1, lies 4 meV per atom below the crystal, which counts as a tie, and has nearly the same volume.", "DFT often gives a metal weak moments that the real one lacks, so this one's may not be real.", "Spin–orbit coupling's change in the states at the Fermi level is so large that it may come from a sharp peak in the density of states, and is then unreliable.", "Spin–orbit coupling takes its largest spin moment from 0.43 to 0.27 μB."]}, "run_times": {"relaxation_and_ground_state": ["The learned potential PET-MAD, first guess at the structure, which DFT may not use (3 atoms): 16 s on 4 vCPUs (AMD EPYC).", "r²SCAN single point, 11 runs: from 5 s (3 atoms, 243 k-points, spin-polarised) to 15 s (6 atoms, 512 k-points, spin-polarised, light settings) on 4 vCPUs (AMD EPYC), summing to 93 s.", "r²SCAN single point, 3 runs (spin-polarised, light settings): from 6 s (6 atoms, 576 k-points) to 9 s (12 atoms, 300 k-points) on 16 vCPUs (AMD EPYC), summing to 22 s.", "r²SCAN relaxation (3 atoms, 800 k-points, spin-polarised, 6 steps): 12 s on 4 vCPUs (AMD EPYC).", "r²SCAN relaxation, 2 runs (3 atoms, 4,608 k-points): 8 s (7 steps) and 11 s (spin-polarised, 6 steps) on 16 vCPUs (AMD EPYC).", "r²SCAN single point, 2 runs (3 atoms, 1,125 k-points, spin-polarised, light settings): 9 to 25 s each on 4 vCPUs (AMD EPYC).", "r²SCAN single point with band energies (3 atoms, 4,608 k-points, bands at 387 k-points, spin-polarised): 19 s on 4 vCPUs (AMD EPYC).", "r²SCAN single point with density of states (3 atoms, 3,087 k-points, spin-polarised): 13 s on 4 vCPUs (AMD EPYC).", "r²SCAN+SOC single point with density of states (3 atoms, 3,087 k-points): 44 s on 16 vCPUs (AMD EPYC).", "Together these used 35 vCPU-minutes."]}}